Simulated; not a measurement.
{"formula": "CaPbBr4", "space_group": "C2/m", "property": "relaxed structure and formation energy", "method": {"name": "r²SCAN+rVV10", "program": "dft", "known_error": "On layered crystals in our tests, it missed measured formation enthalpies by 0.08 eV per atom and volumes by 1.9% on average. Its competing phases and elements may have used any of our builds. Put on one zero, their energies agreed within 0.13 meV per atom in nine of ten, but about one magnetic run in fifty ended in another state."}, "notes": ["A learned potential took the relaxation's first steps, and DFT finished it. No distortion of lower symmetry was looked for, except any that an order of spins or orbitals brings, so the crystal may be unstable against one.", "The values with spin–orbit coupling rest on a further run, with no atom moved. All the others leave it out. In our tests on four compounds of Pb, formation energies lay 0.12 eV per atom below measured enthalpies on average without the coupling, and 0.03 below with it.", "The hull is built from a list of measured and predicted phases of these elements, in the same method. Most of those were relaxed by a learned potential and then loosely by DFT, which in a few left the potential's cell as it was.", "Without spin–orbit coupling, which lowers free atoms of Tl, Pb, Bi and Po, the cohesive energy is too high.", "A label such as Br1 counts that element's sites, in the structure's order.", "The formation energy is relative to fcc Ca, fcc Pb and solid Br₂.", "Without spin–orbit coupling, the gap in r²SCAN+rVV10 of a halide of Tl or Pb is typically about 10% too narrow.", "With spin–orbit coupling a gap in r²SCAN+rVV10 is usually too narrow, so it needn't be nearer the real one than the gap without."], "structure": {"cell": {"a": 14.531, "b": 4.293, "c": 7.539, "beta": 120.66}, "sites": [["Ca", "2a", 0, 0, 0], ["Pb", "2d", 0, 0.5, 0.5], ["Br", "4i", 0.1301, 0, 0.8106], ["Br", "4i", 0.3736, 0, 0.7198]], "relaxed_in": "r²SCAN+rVV10", "before_relaxation": {"source": "a calculated one, made by putting other elements into a structure from the Materials Project or the Crystallography Open Database and relaxing it with the learned potential PET-OMat", "space_group": "C2/m", "cell": {"a": 15.758, "b": 4.387, "c": 7.662, "beta": 118.87}, "sites": [["Ca", "2a", 0, 0, 0], ["Pb", "2d", 0, 0.5, 0.5], ["Br", "4i", 0.1177, 0, 0.7991], ["Br", "4i", 0.3861, 0, 0.7318]]}}, "values": {"formation_energy_eV_per_atom": -1.656, "energy_above_hull_meV_per_atom": 21, "cohesive_energy_eV_per_atom": 3.53, "band_gap_eV": 3.48, "gap_is_direct": false, "least_direct_gap_eV": 3.64, "density_g_per_cm3": 4.65, "volume_Å3_per_atom": 33.71, "magnetic_order": "none", "formation_energy_with_spin_orbit_eV_per_atom": -1.607, "band_gap_with_spin_orbit_eV": 2.92, "least_direct_gap_with_spin_orbit_eV": 3.01, "dimensions_of_bonding": 2, "is_polar": false, "nearest_neighbours_Å": {"Ca–Br": 2.89, "Pb–Br": 3.02}, "neighbours": {"Ca": "6 Br (2 at 2.89 and 4 at 2.91 Å) [CaBr₆ octahedron, angles 85 to 95°]", "Pb": "6 Br (4 at 3.02 and 2 at 3.04 Å) [PbBr₆ octahedron, angles 84 to 96°]", "Br1": "1 Ca at 2.89 Å and 2 Pb at 3.02 Å", "Br2": "2 Ca at 2.91 Å and 1 Pb at 3.04 Å"}, "lowest_mixture_of_other_formulas": [{"formula": "PbBr2", "space_group": "Pnma", "share_of_atoms": 0.5, "formation_energy_eV_per_atom": -1.055, "structure_is_from": "the Materials Project"}, {"formula": "CaBr2", "space_group": "R-3m", "share_of_atoms": 0.5, "formation_energy_eV_per_atom": -2.298, "structure_is_from": "Alexandria"}], "energy_above_that_mixture_meV_per_atom": 21}, "notes_on_the_results": {"notes": ["Through its 6 Br, Ca shares edges with 2 Ca and 4 Pb. Through its 6 Br, Pb shares edges with 4 Ca and 2 Pb.", "The strongest bonds, judged by their lengths, form layers, and the shortest contact between those is Br–Br at 3.84 Å.", "The CaBr₂ in the mixture lies 7 meV per atom below a measured form, which is in space group Pnnm (COD 4031227).", "Another structure of this formula, one from OQMD in space group P2/m, is level with the crystal, and has nearly the same volume.", "No moments survive from a start with parallel spins.", "The band gap is indirect, from the zone-boundary point k = (0, 0, 0.5) to the zone-boundary point k = (1, 0, 0). The least direct gap lies at the zone-boundary point k = (0, 0, 0.5). Here k is in the reciprocal axes of the conventional cell."]}, "run_times": {"relaxation_and_ground_state": ["r²SCAN+rVV10 single point, 2 runs (6 atoms): 6 s (48 k-points, spin-polarised) and 7 s (36 k-points) on 4 vCPUs (AMD EPYC).", "r²SCAN+rVV10 relaxation, 2 runs (6 atoms, 48 k-points): 7 s (2 steps) and 10 s (7 steps) on 4 vCPUs (AMD EPYC).", "r²SCAN+rVV10 relaxation (6 atoms, 200 k-points, 2 steps): 7 s on 16 vCPUs (AMD EPYC).", "r²SCAN+rVV10 single point with band energies, 2 runs (6 atoms, 48 k-points): 5 s (bands at 36 k-points) and 7 s (bands at 106 k-points) on 4 vCPUs (AMD EPYC).", "r²SCAN+rVV10+SOC single point with band energies, 2 runs (6 atoms, 36 k-points): 5 s (bands at 10 k-points) and 6 s (with a search for the band edges over many further k-points) on 16 vCPUs (AMD EPYC).", "Together these used 7.6 vCPU-minutes."]}}